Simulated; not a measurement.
{"formula": "Y3TaO7", "space_group": "C222_1", "property": "electric field gradients and quadrupole couplings", "method": {"name": "r²SCAN", "program": "dft", "known_error": "In our tests on 74 crystals, 83 quadrupole couplings of various elements lay typically 10% from the measured ones, and within 25% four times in five, though small ones can be far off."}, "notes": ["The gradients are for atoms at rest. Vzz is the tensor's principal value of largest size. A coupling is the size of eQVzz/h, for the isotope's tabulated quadrupole moment Q (Stone, IAEA, INDC(NDS)-0833, 2021). A site's number counts its element's sites in the structure's order.", "Spin–orbit coupling is left out, which can move the gradients at and beside Ta. In our tests it moved some heavy elements' by next to nothing, and Bi's in Bi₂Se₃ by over half.", "The remaining notes are on the crystal's structure and ground state.", "In a wide-gap oxide of Ti, V, Nb, Ta, Mo or W, the gap in r²SCAN is typically 0 to 15% below the measured edge of absorption, by our tests."], "caution": "Some of these results are doubtful; see the notes after them.", "values": {"sites": {"Y1": {"Vzz_1e21_V_per_m2": 11.2, "asymmetry": 0.71}, "Y2": {"Vzz_1e21_V_per_m2": -7.91, "asymmetry": 0.88}, "Ta": {"Vzz_1e21_V_per_m2": 29.1, "asymmetry": 0.07, "isotope": "181Ta", "quadrupole_coupling_size_MHz": 2227, "highest_NQR_line_MHz": 477}, "O1": {"Vzz_1e21_V_per_m2": -2.52, "asymmetry": 0.7, "Vzz_axis": "along a", "isotope": "17O", "quadrupole_coupling_size_MHz": 1.56, "highest_NQR_line_MHz": 0.434}, "O2": {"Vzz_1e21_V_per_m2": -1.15, "asymmetry": 0.61, "Vzz_axis": "at 79° to its shortest bond (to Ta)", "isotope": "17O", "quadrupole_coupling_size_MHz": 0.715, "highest_NQR_line_MHz": 0.202}, "O3": {"Vzz_1e21_V_per_m2": 0.85, "asymmetry": 0.06, "Vzz_axis": "at 65° to its shortest bond (to Y)", "isotope": "17O", "quadrupole_coupling_size_MHz": 0.527, "highest_NQR_line_MHz": 0.158}, "O4": {"Vzz_1e21_V_per_m2": 1.99, "asymmetry": 0.61, "Vzz_axis": "at 70° to its shortest bond (to Ta)", "isotope": "17O", "quadrupole_coupling_size_MHz": 1.23, "highest_NQR_line_MHz": 0.349}, "O5": {"Vzz_1e21_V_per_m2": 1.37, "asymmetry": 0.4, "Vzz_axis": "at 63° to its shortest bond (to Ta)", "isotope": "17O", "quadrupole_coupling_size_MHz": 0.847, "highest_NQR_line_MHz": 0.247}}}, "structure": {"cell": {"a": 7.506, "b": 10.491, "c": 7.431}, "sites": [["Y", "4a", -0.0327, 0, 0], ["Y", "8c", 0.2328, 0.2675, 0.2579], ["Ta", "4a", 0.4982, 0, 0], ["O", "4b", 0, 0.1396, 0.25], ["O", "4b", 0, 0.4331, 0.25], ["O", "4b", 0, 0.8711, 0.25], ["O", "8c", 0.1803, 0.3717, 0.5423], ["O", "8c", 0.2046, 0.3772, 0.9755]], "relaxed_in": "r²SCAN", "starting_structure": "a measured one from the Crystallography Open Database"}, "ground_state": {"method": "r²SCAN", "program": "dft", "energy_above_hull_meV_per_atom": 0, "magnetic_order": "none"}, "notes_on_the_results": {"notes": ["By Löwdin's projections, O1's p orbital along the axis of Vzz holds 1.70 electrons, and the two across it 1.67 each on average; O4's p orbital along the axis of Vzz holds 1.65 electrons, and the two across it 1.67 each on average; O5's p orbital along the axis of Vzz holds 1.67 electrons, and the two across it 1.68 each on average. These counts move charge from anions to cations, so they compare only between sites with like neighbours, and to about 0.03 electron. So small an imbalance says little about the gradient.", "Where the asymmetry is near 1, Vzz's sign and axis say little."]}, "run_times": {"this_property": ["r²SCAN single point with electric field gradients (22 atoms, 128 k-points): 21 s on 4 vCPUs (AMD EPYC).", "r²SCAN single point (22 atoms, 128 k-points): 43 s on 4 vCPUs (AMD EPYC).", "Together these used 4.3 vCPU-minutes."]}}